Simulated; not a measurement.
{"formula": "Sc2Cu7", "space_group": "R-3m", "property": "relaxed structure and formation energy", "method": {"name": "r²SCAN", "program": "dft", "known_error": "On alloys and other crystals with few anions or none in our tests, it missed measured formation enthalpies by 0.05 eV per atom and volumes by 1.5% on average. Its competing phases and elements may have used any of our builds. Put on one zero, their energies agreed within 0.13 meV per atom in nine of ten, but about one magnetic run in fifty ended in another state."}, "notes": ["A learned potential took the relaxation's first steps, and DFT finished it. No distortion of lower symmetry was looked for, except any that an order of spins or orbitals brings, so the crystal may be unstable against one.", "The hull is built from a list of measured and predicted phases of these elements, in the same method. Most of those were relaxed by a learned potential and then loosely by DFT, which in a few left the potential's cell as it was.", "In our tests the cohesive energies of 22 transition metals missed by 0.4 eV per atom on average, and a compound carries its elements' errors in proportion.", "The states at the Fermi level are averaged over about 0.1 eV.", "A label such as Sc1 counts that element's sites, in the structure's order.", "The formation energy is relative to hcp Sc (ferromagnetic in r²SCAN, unlike the real metal; the moments lower that metal by about 40 meV per Sc atom) and fcc Cu."], "caution": "Some of these results are doubtful; see the notes after them.", "values": {"formation_energy_eV_per_atom": -0.174, "energy_above_hull_meV_per_atom": 45, "cohesive_energy_eV_per_atom": 4.1, "band_gap_eV": 0.0, "states_at_fermi_level_per_eV_per_atom": 0.68, "unenhanced_sommerfeld_coefficient_mJ_per_K2_per_mol_of_atoms": 1.6, "density_g_per_cm3": 7.05, "volume_Å3_per_atom": 13.99, "magnetic_order": "none", "dimensions_of_bonding": 3, "is_polar": false, "nearest_neighbours_Å": {"Cu–Cu": 2.43, "Sc–Cu": 2.8}, "neighbours": {"Sc1": "12 Cu (6 at 2.80, 3 at 2.90 and 3 at 3.03 Å) and 4 Sc (3 at 3.12 and 1 at 3.55 Å)", "Sc2": "18 Cu (6 at 2.83, 6 at 3.07 and 6 at 3.29 Å) and 1 Sc at 3.55 Å", "Cu1": "6 Cu at 2.47 Å and 6 Sc at 2.90 Å [icosahedron]", "Cu2 and Cu3": "9 Cu (6 at 2.46 to 2.47 and 3 at 2.83 Å) and 3 Sc at 2.83 Å", "Cu4": "8 Cu (4 at 2.45 and 4 at 2.47 Å) and 4 Sc at 3.07 Å [icosahedron]", "Cu5": "7 Cu (2 at 2.43, 1 at 2.46 and 4 at 2.47 Å) and 5 Sc (2 at 2.80, 1 at 3.03 and 2 at 3.29 Å) [distorted icosahedron]"}, "lowest_mixture_of_other_formulas": [{"formula": "ScCu5", "space_group": "F-43m", "share_of_atoms": 0.667, "formation_energy_eV_per_atom": -0.166, "structure_is_by_analogy": true}, {"formula": "ScCu2", "space_group": "I4/mmm", "share_of_atoms": 0.333, "formation_energy_eV_per_atom": -0.245, "structure_is_from": "the Materials Project"}], "energy_above_that_mixture_meV_per_atom": 18}, "structure": {"cell": {"a": 4.893, "c": 36.422}, "sites": [["Sc", "6c", 0, 0, 0.3515], ["Sc", "6c", 0, 0, 0.449], ["Cu", "3a", 0, 0, 0], ["Cu", "6c", 0, 0, 0.1111], ["Cu", "6c", 0, 0, 0.2223], ["Cu", "9d", 0.5, 0, 0.5], ["Cu", "18h", 0.1653, 0.8347, 0.7222]], "relaxed_in": "r²SCAN", "before_relaxation": {"source": "a calculated one from the Alexandria database", "space_group": "R-3m", "cell": {"a": 4.972, "c": 36.495}, "sites": [["Sc", "6c", 0, 0, 0.3515], ["Sc", "6c", 0, 0, 0.449], ["Cu", "3a", 0, 0, 0], ["Cu", "6c", 0, 0, 0.111], ["Cu", "6c", 0, 0, 0.2224], ["Cu", "9d", 0.5, 0, 0.5], ["Cu", "18h", 0.165, 0.835, 0.7219]]}}, "notes_on_the_results": {"notes": ["The crystal lies 45 meV per atom above another structure of this formula, one from our own calculations in space group C2/m. That structure has a formation energy of −0.219 eV per atom and 13.7 Å³ per atom, and is listed with 9 atoms in its primitive cell. On its own mesh of k-points, that structure's gap is zero in r²SCAN.", "The relaxed crystal is itself among the listed phases, one from Alexandria.", "No lower state came from starting with parallel or opposed spins."]}, "run_times": {"relaxation_and_ground_state": ["The learned potential PET-MAD, first guess at the structure, which DFT may not use (18 atoms): 14 s on 4 vCPUs (Intel Xeon).", "r²SCAN single point, 3 runs (18 atoms): from 20 s (147 k-points, light settings) to 35 s (49 k-points, spin-polarised) on 4 vCPUs (Intel Xeon), summing to 81 s.", "r²SCAN single point, 9 runs: from 7 s (18 atoms, 147 k-points, spin-polarised, light settings) to 32 s (18 atoms, 432 k-points) on 16 vCPUs, summing to 2.8 min.", "r²SCAN relaxation, 2 runs (18 atoms): 11 s (169 k-points, 5 steps) and 39 s (432 k-points, 4 steps) on 16 vCPUs.", "r²SCAN single point with band energies (18 atoms, 242 k-points, bands at 104 k-points): 25 s on 16 vCPUs (Intel Xeon).", "Together these used 71 vCPU-minutes."]}}